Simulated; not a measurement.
{"formula": "CeTe2S", "space_group": "Cmcm", "property": "magnetic ground state among collinear orders", "method": {"name": "r²SCAN+rVV10", "program": "dft", "known_error": "On compounds of Ce, Yb and the actinides in our tests, it told rightly whether a magnet has a net moment or is an antiferromagnet in 29 of 41, and gave moments to 30 of 43 that have no magnetic order."}, "notes": ["The moments are spins alone, and a site's is that within a sphere whose radius is about 0.4 of its atom's shortest bond.", "The values with spin–orbit coupling rest on a further run, with no atom moved and the spins started along c. All the others leave it out. A small change in Ce's spin doesn't show that the coupling matters little.", "r²SCAN leaves the 4f electron of trivalent Ce at the Fermi level, which can make an insulator a metal. A partly filled 4f shell has several states in r²SCAN, and a calculation can end in one that is up to 0.1 eV per atom above the lowest.", "r²SCAN+rVV10 can give a metal moments that are too large, or that the real one lacks, and can choose the wrong order.", "The moment on Ce is the spin alone, without the orbital moment, which opposes the spin and is usually larger."], "caution": "Some of these results are doubtful; see the notes after them.", "structure": {"cell": {"a": 4.247, "b": 24.972, "c": 4.245}, "sites": [["Ce", "4c", 0, 0.1823, 0.25], ["Te", "4c", 0, 0.5754, 0.25], ["Te", "4c", 0, 0.9246, 0.25], ["S", "4c", 0, 0.2953, 0.25]], "relaxed_in": "r²SCAN+rVV10", "starting_structure": "a calculated one from the Alexandria database"}, "values": {"magnetic_order": "antiferromagnetic", "kind_of_order_is_decided_in_this_method": false, "net_moment_μB_per_formula_unit": 0.0, "site_moments_μB": {"Ce": [0.97, -0.97]}, "with_spin_orbit": {"sizes_of_spin_moments_μB": {"Ce": 0.96}}, "without_it_on_the_same_k_points": {"sizes_of_spin_moments_μB": {"Ce": 0.98}}, "list_of_orders": [{"order": "the ground state's order (spins opposed in all of the Ce–Ce pairs at 4.21 Å, all at 4.28 Å, half at 4.52 Å, none at 6.00 Å and half at 9.30 Å)", "energy_meV_per_magnetic_atom": -60}, {"order": "spins opposed in none of the Ce–Ce pairs at 4.21 Å, none at 4.28 Å, all at 4.52 Å, none at 6.00 Å and none at 9.30 Å", "energy_meV_per_magnetic_atom": -5.7}, {"order": "spins opposed in none of the Ce–Ce pairs at 4.21 Å, none at 4.28 Å, all at 4.52 Å, none at 6.00 Å and all at 9.30 Å", "energy_meV_per_magnetic_atom": -5.7}, {"order": "spins opposed in none of the Ce–Ce pairs at 4.21 Å, all at 4.28 Å, half at 4.52 Å, all at 6.00 Å and half at 9.30 Å", "energy_meV_per_magnetic_atom": -5.5}, {"order": "parallel spins", "energy_meV_per_magnetic_atom": 0}]}, "ground_state": {"method": "r²SCAN+rVV10", "program": "dft", "energy_above_hull_meV_per_atom": 0}, "notes_on_the_results": {"notes": ["By their coarse meshes of k-points, the list's energies can be several meV off.", "The magnetic order is undecided, since the states that were compared may fill their orbitals differently. The values are for the one that ends lowest. Spins are opposed in all of the Ce–Ce pairs at 4.25 Å and in half at 4.52 Å. The spins form alternating (111) layers, 3.0 Å apart. The pairs that S bridges at over 140° are Ce–S–Ce at 6.00 Å (159°), all parallel.", "This is the lowest state found from nine collinear starts. The list's distances and energies, per Ce, are from rougher runs with fewer k-points, on the structure relaxed from parallel spins. With the two compared states relaxed and with the full k-points, this state lies 52 meV per Ce below parallel spins. The list leaves out further states, from −0.2 up.", "In our runs on such 4f spins, the parallel order and the best opposed one mostly lie within a few meV, so a difference this large probably comes from another filling of the 4f orbitals. So the order is in doubt."]}}